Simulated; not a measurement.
{"formula": "Nb4B3C2", "space_group": "Cmcm", "property": "Seebeck coefficient against doping and temperature", "of": {"carriers": "holes"}, "method": {"name": "Boltzmann equation at a constant relaxation time, on r²SCAN's bands with spin–orbit coupling", "program": "The DFT code and BoltzTraP2 26.3.1", "known_error": "In our tests on six undoped semimetals at 300 K, it had the wrong sign in four, and missed the measured coefficients by 9 to 177 μV/K. In later tests with the DFT code on ScAs and WSi₂, whose bands overlap by over 1 eV, it had the right signs, and missed their small coefficients by up to 7 μV/K. Our only test on a doped crystal whose bands overlap by over 0.1 eV in r²SCAN was Cu₃SbSe₄, which is really a semiconductor, and there it missed measured coefficients by up to 340 μV/K."}, "notes": ["Each mass is that of one parabolic band with as many holes and the same conductivity or Seebeck coefficient. Those are of the holes alone, and count the undoped crystal's own among them. The Seebeck mass is null where no such band was found.", "The values without an axis are for grains of all orientations side by side.", "While one sign of carrier conducts, the coefficient depends on how the relaxation time changes with energy, and not on its length. The second set of values has scattering in proportion to the density of states, which in doped crystals missed measurements by more, nearly always falling short, and sometimes had the wrong sign. Among undoped semimetals it had the measured sign in CoSi, NbP, NbAs, TaAs and ScAs, but on r²SCAN's bands not in Fe₂VAl.", "Doping only moves the Fermi level in the static crystal's bands, which is crude at 10²¹ per cm³. Phonon drag and polarons are left out, and whether the crystal can be so doped or so heated isn't calculated."], "caution": "Some of these results are doubtful; see the notes after them.", "structure": {"cell": {"a": 3.24, "b": 37.634, "c": 3.141}, "sites": [["Nb", "4c", 0, 0.0358, 0.25], ["Nb", "4c", 0, 0.6618, 0.25], ["Nb", "4c", 0, 0.7807, 0.25], ["Nb", "4c", 0, 0.8946, 0.25], ["B", "4c", 0, 0.4398, 0.25], ["B", "4c", 0, 0.4882, 0.25], ["B", "4c", 0, 0.5856, 0.25], ["C", "4c", 0, 0.7201, 0.25], ["C", "4c", 0, 0.8382, 0.25]], "relaxed_in": "r²SCAN", "starting_structure": "a measured one from the Crystallography Open Database"}, "values": {"seebeck_coefficient_microvolt_per_K": null}, "ground_state": {"method": "r²SCAN", "program": "dft", "energy_above_hull_meV_per_atom": 0, "magnetic_order": "none"}, "notes_on_the_results": {"notes": ["The interpolation misses further points by about 15 meV, which is more than our check allows. So the figures are only a guide, and aren't counted as this crystal's values.", "The undoped crystal's own electrons and holes change the coefficient by 10 μV/K or more up to 10²¹ per cm³ at 300 K, up to 10²¹ at 600 K and up to 10²¹ at 900 K, and the second set's often at heavier doping and lower temperature too. Those values, of which some even have their sign reversed, hang on the overlap, and on giving electrons and holes the same relaxation time. r²SCAN can close a real gap.", "The bands have an overlap of 2.38 eV, against an overlap of 2.35 eV without spin–orbit coupling. A narrow gap or an overlap can change much with the method, and these results with it.", "Within 0.3 eV of their top, the valence bands have maxima at the zone-boundary point k = (0.5, 0.5, 0.5) (one valley). Here k is in the reciprocal axes of the conventional cell. Valleys with a barrier of under 15 meV between them count as one.", "BoltzTraP2 interpolated the bands from 809 k-points that symmetry leaves distinct, and misses further points in and around the overlap by about 15 meV.", "If the real crystal has a gap, even HSE06 may leave it too narrow or closed, since the structure was relaxed without one, which can move the bonds that set it.", "The undoped values hang on the overlap, and the coefficient above all on the assumption that electrons and holes have the same relaxation time.", "No doping that was calculated gives the coefficient the carriers' own sign, so they have no power factor."]}, "run_times": {"this_property": ["r²SCAN+SOC single point with band energies, 7 runs (18 atoms, 308 k-points): from 37 s (bands at 56 k-points) to 64 s (bands at 130 k-points) on 16 vCPUs (AMD EPYC), summing to 6.6 min.", "BoltzTraP2, band interpolation and Boltzmann transport (18 atoms, 26 bands, 809 irreducible k-points): 25 s on 4 vCPUs (Intel Xeon).", "BoltzTraP2, band interpolation and search for valleys (18 atoms, 26 bands, 809 irreducible k-points): 20 s on 4 vCPUs (Intel Xeon).", "Together these used 1.8 vCPU-hours."]}}